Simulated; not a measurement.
{"formula": "Li3PO4", "space_group": "Pmn2_1", "property": "point defect", "of": {"defect": "Cu on Li's site", "site": ["Li", "2a", 0, 0.1581, 0]}, "method": {"name": "HSE06 supercell at one k-point, with the atoms held where r²SCAN left them after a search in PBEsol, and corrected for its size", "program": "VASP 6.6.1, with our DFT code for the band gap and the permittivities, and pydefect 0.10.1 for the correction"}, "notes": ["VASP then ran HSE06 on five of the defect's structures and on the perfect cell, with the atoms held. Those are the states that were stable in r²SCAN or might become so, with any other spin that lay lowest in PBEsol but that neither of the two could hold, and the hybrid hasn't tested any other charge. The valence-band top is the perfect cell's highest level, moved by r²SCAN's step from its k-point to the true top, and the gap of 8.0 eV is HSE06's by our DFT code.", "Where Cu has a partly filled d or f shell, its levels are less sure, since its structures and spins come from semilocal functionals, and a hybrid too can misplace such a shell.", "An electron that might trap itself beside it wasn't sought. Only the nearest neighbours are listed, so longer bonds may be left out.", "The remaining notes are on the crystal's structure and ground state.", "The gap in r²SCAN is typically 20 to 30% too narrow, by our tests."], "caution": "Some of these results are doubtful; see the notes after them.", "structure": {"cell": {"a": 6.086, "b": 5.213, "c": 4.83}, "sites": [["Li", "2a", 0, 0.1581, 0], ["Li", "4b", 0.2473, 0.3272, 0.5009], ["P", "2a", 0, 0.8254, 0.509], ["O", "2a", 0, 0.1065, 0.4072], ["O", "2a", 0, 0.8198, 0.8285], ["O", "4b", 0.2082, 0.6865, 0.4026]], "relaxed_in": "r²SCAN", "starting_structure": "a measured one from the Crystallography Open Database"}, "values": {"host_band_gap_eV": 8.01, "stable_charges": [1, 0, -2], "transition_levels": [{"charges": "+1/0", "above_valence_band_eV": 2.56, "below_conduction_band_eV": 5.45}, {"charges": "0/-2", "above_valence_band_eV": 7.41, "below_conduction_band_eV": 0.6}]}, "ground_state": {"method": "r²SCAN", "program": "our DFT code", "energy_above_hull_meV_per_atom": 0, "magnetic_order": "none"}, "notes_on_the_results": {"notes": ["Charges from +2 to −2 were calculated, in a supercell of 128 atoms whose images lie 11.4 Å apart. There, at one mean-value k-point, away from Γ, VASP relaxed 18 defect structures with PBEsol, and then, with r²SCAN, the best at each charge that the defect held. A relaxation stops, often at its first step in the second functional, once it is predicted to gain under 4 meV more in the first or 8 meV in the second, and that gain is counted. One that runs out of steps may have up to 50 meV left. The size correction (after Kumagai and Oba) uses a static permittivity of 5.0 to 5.7 by axis. Of two sites it is on the one that is lowest at a charge of 0, by 0.09 eV in PBEsol. Its other charges were started only there, and on another site its levels may differ.", "As the Fermi level rises through the gap, the defect's charge goes from +1 to 0, then −2. (+1/0) lies 2.56 eV above the valence-band top and 5.45 eV below the conduction-band bottom. (0/−2) lies 7.41 eV above the valence-band top and 0.60 eV below the conduction-band bottom. It takes more than one electron at once (negative U), and there the charge −1 lies 0.10 eV higher.", "Counting from the valence-band top, the study from r²SCAN's energies, in the same gap, has (+2/+1) at 0.14 eV; (+1/0) at 2.58 eV; (0/−2) at 7.31 eV.", "At a charge of 0, it has 4 O at 2.02 to 2.17 Å, where Li had 4 O at 1.95 to 2.01 Å. At a charge of +1, with one unpaired electron and 81% of the atoms' spin on one Cu, it has 4 O at 1.91 to 2.06 Å, where Li had 4 O at 1.95 to 2.01 Å. At a charge of −2, it has 5 O at 2.57 to 3.08 Å and 8 Li at 2.68 to 3.05 Å, where Li had 5 O at 1.95 to 2.88 Å and 4 Li at 2.97 Å, and lies 0.3 Å off the site, and 3 O atoms have moved 0.7 Å away from the defect's site.", "HSE06 often makes so wide a gap too narrow, by a few tenths of an eV or, in the widest, by over 2 eV, so levels may lie further from one edge or both than is given, and one just inside the true gap may be missed."], "on_the_method": {"known_error": "This sort of defect wasn't checked systematically, but donors' levels deeper than 0.1 eV were 0.3 eV from measured ones on average, and anion vacancies' 0.5 eV."}}, "run_times": {"this_property": ["Our DFT code, r²SCAN single point (16 atoms, 72 k-points): 5 s on 4 vCPUs (AMD EPYC 9R45).", "Our DFT code, HSE06 single point with band energies (16 atoms, 36 k-points, bands at 4 k-points): 35 s on 16 vCPUs (AMD EPYC).", "Our DFT code, r²SCAN single point with band energies (16 atoms, 108 k-points, bands at 4 k-points): 9 s on 4 vCPUs (AMD EPYC).", "Our DFT code, r²SCAN DFPT Γ-point phonons, permittivity and Born charges with their ground state (16 atoms, 72 k-points, further k-points of its own for the field's response): 23 s on 16 vCPUs (AMD EPYC).", "pydefect, finite-size charge corrections, 22 runs: 2 to 3 s each on 4 vCPUs, summing to 46 s.", "Its runs, timed or not, include those on the perfect crystal, and the semilocal search for the defect's structures."]}}